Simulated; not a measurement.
{"formula": "Nb2Se3", "space_group": "P2_1/m", "property": "vacancy", "of": {"defect": "Se vacancy", "site": ["Se", "2e", 0.7304, 0.25, 0.0123], "charge": 0}, "method": {"name": "r²SCAN supercell, relaxed in a fixed cell", "program": "dft", "known_error": "In 25 pure metals the vacancy's energy was 0.3 eV from the measured one on average and up to 1.1 eV off; no alloy or metallic compound was checked, and of magnetic compounds only two oxides, whose O vacancies were 0.3 and 0.9 eV too high."}, "notes": ["It is in a supercell of 60 atoms that repeats every 10.0 Å.", "In the compound the chemical potential of Se is at most its element's, and wherever it is lower, the vacancy costs less by as much.", "An element's sites are numbered in the order in which the structure lists them."], "values": {"formation_energy_with_its_atom_put_in_its_element_eV": 3.18, "the_same_with_no_atom_moved_eV": 3.34, "element_as": "trigonal Se (space group P3_121)", "change_of_net_moment_muB": 0.0}, "structure": {"cell": {"a": 6.601, "b": 3.471, "c": 9.293, "beta": 104.17}, "sites": [["Nb", "2e", 0.1148, 0.25, 0.1341], ["Nb", "2e", 0.3216, 0.25, 0.5023], ["Se", "2e", 0.5248, 0.25, 0.298], ["Se", "2e", 0.7304, 0.25, 0.0123], ["Se", "2e", 0.9666, 0.25, 0.6576]], "relaxed_in": "r²SCAN", "starting_structure": "a measured one from the Crystallography Open Database"}, "ground_state": {"method": "r²SCAN", "program": "dft", "energy_above_hull_meV_per_atom": 38, "magnetic_order": "none"}, "notes_on_the_results": {"notes": ["Of the sites that DFT relaxed, the cheapest is Se2.", "Relaxing moves the nearest atoms: 3 Nb by between 0.08 Å inwards and 0.07 Å outwards.", "The vacancy is set against the supercell relaxed without it, which lies 0.02 eV under the undistorted crystal. A learned potential (PET-OMat) gave DFT its first guesses, and found no other low minimum by pushing the atoms around this vacancy. Also relaxed: Se3, 0.22 eV higher (its largest move is Nb's 0.22 Å); Se1, 0.49 eV higher (its largest move is Nb's 0.25 Å and its shortest new contact is Nb–Nb at 2.99 Å). That comparison is only on the relaxation's coarser k-points."]}, "run_times": {"this_property": ["The learned potential PET-OMat, relaxations of a supercell with a vacancy (59 atoms, 3 defect positions): 36 s on 16 vCPUs (Intel Xeon).", "r²SCAN relaxation in a fixed cell, 4 runs (18 k-points): from 1.8 min (60 atoms, 6 steps) to 2.8 min (59 atoms, 10 steps) on 16 vCPUs (AMD EPYC), summing to 9.3 min.", "r²SCAN single point, 12 runs: from 15 s (10 atoms, 720 k-points) to 3.6 min (59 atoms, 18 k-points, spin-polarised) on 16 vCPUs (AMD EPYC), summing to 25 min.", "r²SCAN single point (10 atoms, 108 k-points): 12 s on 4 vCPUs (AMD EPYC).", "Together these used 9.4 vCPU-hours.", "Its runs, timed or not, include those on the perfect crystal, but not any shared ones behind its element's energy."]}}